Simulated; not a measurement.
{"formula": "C12H12CuN2O2S", "space_group": "P-1", "property": "orbital make-up of the electronic states", "method": {"name": "r²SCAN+rVV10, with Löwdin's projections of the states", "program": "our DFT code", "known_error": "In our tests on 61 crystals, our DFT code and VASP agreed within 0.05 eV on a centre and 1 point on a share nine times in ten, but another choice of orbitals often changes a share by 10 to 60% of itself, and typically moves a centre by 0.1 eV, or by 0.3 for an early metal's d and 0.7 for a metal's p."}, "notes": ["Our DFT code projects the states on free atoms' orbitals, made orthogonal by Löwdin's method, and our own script averages over energy, so counts and shares are approximate.", "A shell's centre is the mean energy of the middle 80% of its filled states, over all its element's atoms, and its marks are the means around their 10% and 90% points. Its count includes its share of the bonds, so a formally empty shell has one too.", "Energies are from the valence-band top, and states are counted down to −12 eV. A shell may have gaps between its marks, so its centre is a mean and needn't be a level. Weight in a distant band can pull a mark far out, and the centre too.", "The shares of the highest filled and the lowest empty state are means over any states that are degenerate with them. Those within 0.3 eV can differ, since a flatter band nearby can outweigh that state.", "The rest of the states lies in shells that aren't named, such as most elements' outer s, or in no orbital, as between the atoms. Most metals' empty p shells aren't projected on, so their neighbours' counts and shares take in part of that weight.", "The remaining notes are on the crystal's structure and ground state.", "r²SCAN binds monovalent Cu in oxides too weakly against divalent Cu and the metal, by about 0.1 eV for each Cu atom in our test against measurement. So it makes Cu₂O unstable against CuO and Cu, though the real one is stable.", "Without a U, the gap in r²SCAN+rVV10 of a compound with moments on an open d shell can be several times too narrow.", "r²SCAN+rVV10 can choose the wrong magnetic order, or give one to a crystal that really has none."], "caution": "Some of these results are doubtful; see the notes after them.", "structure": {"cell": {"a": 7.216, "b": 7.85, "c": 11.735, "alpha": 76.93, "beta": 71.49, "gamma": 80.91}, "sites": [["N", "2i", 0.1193, 0.0856, 0.2071], ["N", "2i", 0.2484, 0.7597, 0.6609], ["H", "2i", 0.0532, 0.4427, 0.8], ["H", "2i", 0.0605, 0.4602, 0.5981], ["H", "2i", 0.1316, 0.579, 0.9804], ["H", "2i", 0.2131, 0.3221, 0.2004], ["H", "2i", 0.2226, 0.3166, 0.5033], ["H", "2i", 0.2883, 0.3658, 0.6261], ["H", "2i", 0.3039, 0.8393, 0.8647], ["H", "2i", 0.3761, 0.8212, 0.3453], ["H", "2i", 0.3993, 0.3613, 0.9792], ["H", "2i", 0.4282, 1.046, 0.3109], ["H", "2i", 0.4033, 0.1321, 0.8629], ["H", "2i", 0.4577, 0.9073, 0.4465], ["Cu", "2i", 0.0423, 0.9213, 0.6202], ["C", "2i", 0.0211, 0.805, 0.2113], ["C", "2i", 0.0258, 0.6713, 0.1515], ["C", "2i", 0.1225, 0.9559, 0.1466], ["C", "2i", 0.1297, 0.6849, 0.0263], ["C", "2i", 0.1673, 0.3445, 0.5954], ["C", "2i", 0.2159, 0.2245, 0.1475], ["C", "2i", 0.2247, 0.9679, 0.0201], ["C", "2i", 0.2259, 0.8295, 0.9611], ["C", "2i", 0.3213, 0.2458, 0.0233], ["C", "2i", 0.3238, 0.1186, 0.9596], ["C", "2i", 0.3666, 0.9381, 0.3843], ["C", "2i", 0.3717, 0.6582, 0.6897], ["O", "2i", 0.0742, 0.1924, 0.67], ["O", "2i", 0.1723, 0.9892, 0.448], ["S", "2i", 0.46, 0.4823, 0.2701]], "relaxed_in": "r²SCAN+rVV10", "starting_structure": "a measured one from the Crystallography Open Database"}, "values": {"filled_shells": {"N 2p": {"electrons_per_atom": 3.7, "centre_eV": -4.61, "lower_mark_eV": -8.6, "upper_mark_eV": -0.6}, "H 1s": {"electrons_per_atom": 0.7, "centre_eV": -6.1, "lower_mark_eV": -10.9, "upper_mark_eV": -2.8}, "Cu 3d": {"electrons_per_atom": 9.3, "centre_eV": -2.04, "lower_mark_eV": -4.7, "upper_mark_eV": -0.5}, "C 2p": {"electrons_per_atom": 2.7, "centre_eV": -5.39, "lower_mark_eV": -9.7, "upper_mark_eV": -1.8}, "O 2p": {"electrons_per_atom": 4.5, "centre_eV": -4.31, "lower_mark_eV": -8.1, "upper_mark_eV": -0.4}, "S 3p": {"electrons_per_atom": 4.3, "centre_eV": -1.85, "lower_mark_eV": -5.5, "upper_mark_eV": -0.3}}, "shares_within_0.3_eV_of_the_valence_band_top_percent": {"O 2p": 28, "Cu 3d": 24, "S 3p": 19, "N 2p": 11, "C 2p": 9, "H 1s": 4, "the rest": 5}, "shares_within_0.3_eV_of_the_conduction_band_bottom_percent": {"Cu 3d": 56, "O 2p": 20, "N 2p": 9, "C 2p": 3, "H 1s": 3, "S 3p": 1, "the rest": 9}, "shares_of_the_highest_filled_state_percent": {"Cu 3d": 32, "O 2p": 31, "N 2p": 11, "S 3p": 10, "C 2p": 6, "H 1s": 4, "the rest": 7}, "shares_of_the_lowest_empty_state_percent": {"Cu 3d": 56, "O 2p": 20, "N 2p": 8, "C 2p": 3, "H 1s": 3, "S 3p": 1, "the rest": 9}}, "ground_state": {"method": "r²SCAN+rVV10", "program": "our DFT code", "energy_above_hull_meV_per_atom": 250, "magnetic_order": "antiferromagnetic"}, "notes_on_the_results": {"notes": ["What a shell has below the lowest energy that is counted, as in the 2s bands of N, O and F, is left out, so its count can be short. That limit may run through a band here, so the marks and centres of H 1s may depend on it.", "The remaining notes are on the crystal's structure and ground state.", "Its volume ends 7% smaller than in the measured structure from which it began. The calculation leaves out thermal and zero-point expansion."]}, "run_times": {"this_property": ["Our DFT code, r²SCAN+rVV10 single point with density of states (60 atoms, 48 k-points, 360-point k-mesh for the density of states, spin-polarised): 17 min on 16 vCPUs (Intel Xeon)."]}}